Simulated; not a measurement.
{"formula": "Y2NbNi9", "space_group": "P4/mmm", "property": "optical response and colour of a metal", "method": {"name": "r²SCAN", "program": "dft", "known_error": "In our tests on 21 metals, its reflectance near 633 nm missed the measured one by 4 percentage points in the median, but by 19 to 28 in copper, TiN and AuAl₂, and in an earlier test by 38 in VN."}, "notes": ["The spectrum is that of independent particles, without local fields or spin–orbit coupling. The free electrons' damping isn't calculated, but taken as 0.1 eV. The transitions between bands are smeared by 0.1 eV, and their lifetimes, which would smooth peaks and dips, are left out.", "A reflectance is a flat surface's at normal incidence, and the colour is that of its mirror reflection in daylight. They and ε are means over polarisations. The film is free-standing and has that mean ε, and the sunlight is AM1.5G. The sphere is far smaller than the wavelength, and a value for a range is a mean over photon energy.", "The lowest plasmon is taken as the first energy at which ε₁ rises through zero with an ε₂ under 2, or under 5 if that zero is sharp. The strongest peak of energy loss can lie far higher. Over 8 eV ε₁ often grazes zero, so the plasmon can be many eV wide, and another zero could have counted. Its energy hasn't been tested against measurement."], "structure": {"cell": {"a": 3.751, "c": 11.327}, "sites": [["Y", "2g", 0, 0, 0.3304], ["Nb", "1a", 0, 0, 0], ["Ni", "1c", 0.5, 0.5, 0], ["Ni", "2e", 0, 0.5, 0.5], ["Ni", "2h", 0.5, 0.5, 0.323], ["Ni", "4i", 0, 0.5, 0.1506]], "relaxed_in": "r²SCAN", "starting_structure": "a guess, made by putting other elements into a known structure and scaling its cell"}, "values": {"unscreened_plasma_energy_of_free_electrons_eV": 3.15, "polarisation_of_plasmon_and_onset": "none, as they are those of the mean ε", "lowest_plasmon_eV": 14.59, "interband_onset_eV": null, "reflectance_percent": {"450 nm": 62, "550 nm": 60, "633 nm": 62, "650 nm": 62}, "permittivity_at_633_nm": {"ε1": 5.4, "ε2": 38}, "interband_ε2": {"0.5 eV": 5.8, "0.75 eV": 7.9, "1 eV": 24, "1.25 eV": 33, "1.5 eV": 40, "2 eV": 37, "3 eV": 24, "5 eV": 6.5}, "colour_CIELAB": {"L*": 82, "a*": 1, "b*": -1, "C*": 1}, "sunlight_absorbed_by_an_opaque_piece_percent": 41, "daylight_through_a_10_nm_film_percent": 12, "width_of_hyperbolic_range_eV": 0.0, "absorption_of_a_small_sphere_in_water_um2_per_um3": {"400 to 700 nm": 8.8, "700 to 1350 nm": 2.1}, "mean_interband_ε2_from_800_to_2500_nm": 23}, "ground_state": {"method": "r²SCAN", "program": "dft", "energy_above_hull_meV_per_atom": 120, "magnetic_order": "none"}, "notes_on_the_results": {"notes": ["The free electrons' plasma energy is 3.15 eV (3.2 across c and 3.1 along c). The mean ε₁ first rises through zero at 0.51 eV, but with an ε₂ of 13 that is too damped to count as a plasmon. The lowest zero that is sharp, or has little loss, is the plasmon at 14.59 eV.", "Up to 8 eV, the mean ε₂ of the transitions between bands has a local peak of 45 at 1.7 eV. It is already over 1 at 0.3 eV, the lowest energy that is looked at, so no onset is given. A clear window, in which it stays under 1 just above the plasmon, is looked for only where the plasmon lies under 5 eV.", "The absorption of a small sphere of it in water has no strong, clear peak between 0.5 and 5 eV, but rises to 76 μm² per μm³ by 5 eV. The sphere's plasmon needs ε₁ near −3.5 and a small ε₂.", "From 2.28 eV to 2.72 eV, ε₁ is negative for one polarisation and positive for another. But to count as hyperbolic it has to be larger in size than ε₂ in both, and no such range is 0.05 eV wide. Within that stretch it comes nearest at 2.50 eV, where ε is −2.9 + 31i across c and 3.1 + 31i along c."]}, "run_times": {"this_property": ["r²SCAN single point with independent-particle optics (12 atoms, 384 k-points, 192-point k-mesh for the optics, 210 bands, k·p interpolation between the k-points): 3.9 min on 4 vCPUs (AMD EPYC)."]}}